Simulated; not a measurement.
{"formula": "SrEuNiO2Br2", "space_group": "I4mm", "property": "orbital make-up of the electronic states", "method": {"name": "r²SCAN+U (U = 2.4 eV on Ni), with Löwdin's projections of the states", "program": "our DFT code", "known_error": "In our tests on eleven compounds of Cr to Ni, VASP's U, which acts on other orbitals than our DFT code's, gave the d states 1 to 9 points more of the valence edge, in one made the lowest empty state another band's, and moved the d states' centre up by up to 0.4 eV and the anion's p down by up to 0.6 in the five where those were compared, while another choice of orbitals often changes a share by 10 to 60% of itself."}, "notes": ["Our DFT code projects the states on free atoms' orbitals, made orthogonal by Löwdin's method, and our own script averages over energy, so counts and shares are approximate.", "A shell's centre is the mean energy of the middle 80% of its filled states, over all its element's atoms, and its marks are the means around their 10% and 90% points. Its count includes its share of the bonds, so a formally empty shell has one too.", "What a shell has below the lowest energy that is counted, as in the 2s bands of N, O and F, is left out, so its count can be short.", "Energies are from the valence-band top, and states are counted down to −12 eV. A shell may have gaps between its marks, so its centre is a mean and needn't be a level. Weight in a distant band can pull a mark far out, and the centre too.", "The U lowers the filled states of the shell that it acts on and raises the empty ones, so these figures depend on its size.", "The shares of the highest filled and the lowest empty state are means over any states that are degenerate with them. Those within 0.3 eV can differ, since a flatter band nearby can outweigh that state.", "The rest of the states lies in shells that aren't named, such as most elements' outer s, or in no orbital, as between the atoms. Most metals' empty p shells aren't projected on, so their neighbours' counts and shares take in part of that weight.", "The empty d shell of Sr is projected on for the shares, and not for the counts.", "The d shells of Sr and Eu are wide enough to take in part of the neighbours' states, so their weight in the filled states can be too high.", "These states are calculated without spin–orbit coupling, which would split Br 4p and Eu 4f.", "The remaining notes are on the crystal's structure and ground state.", "r²SCAN can make the volume of a compound of divalent Eu 5% too small.", "Going by its formulas, the lowest mixture of competing phases holds more trivalent Eu than the crystal does. r²SCAN binds that ion too weakly, and so puts the crystal too low against that mixture, by up to about 40 meV per atom.", "r²SCAN puts europium's filled 4f states too high, so the real gap may be much wider than r²SCAN's.", "r²SCAN+U can choose the wrong magnetic order, or give one to a crystal that really has none."], "caution": "The crystal's structure or ground state is in some doubt; see the notes after the results.", "structure": {"cell": {"a": 4.059, "c": 16.7}, "sites": [["Sr", "2a", 0, 0, 0], ["Eu", "2a", 0, 0, 0.1907], ["Ni", "2a", 0, 0, 0.597], ["O", "4b", 0, 0.5, 0.098], ["Br", "2a", 0, 0, 0.4222], ["Br", "2a", 0, 0, 0.7702]], "relaxed_in": "r²SCAN+U (U = 2.4 eV on Ni)", "starting_structure": "a calculated one from the Open Quantum Materials Database"}, "values": {"filled_shells": {"Eu 5d": {"electrons_per_atom": 1.0, "centre_eV": -5.16, "lower_mark_eV": -6.7, "upper_mark_eV": -3.0}, "Eu 4f": {"electrons_per_atom": 6.9, "centre_eV": -0.11, "lower_mark_eV": -0.3, "upper_mark_eV": 0.0}, "Ni 3d": {"electrons_per_atom": 8.3, "centre_eV": -5.08, "lower_mark_eV": -7.1, "upper_mark_eV": -2.9}, "O 2p": {"electrons_per_atom": 5.2, "centre_eV": -4.47, "lower_mark_eV": -6.8, "upper_mark_eV": -2.9}, "Br 4p": {"electrons_per_atom": 5.5, "centre_eV": -5.16, "lower_mark_eV": -6.3, "upper_mark_eV": -4.1}}, "shares_within_0.3_eV_of_the_valence_band_top_percent": {"Eu 4f": 97, "Ni 3d": 1, "O 2p": 1, "Eu 5d": 1}, "shares_within_0.3_eV_of_the_conduction_band_bottom_percent": {"Ni 3d": 72, "Eu 4f": 10, "Br 4p": 7, "Eu 5d": 2, "Sr 4d": 2, "O 2p": 1, "the rest": 7}, "shares_of_the_highest_filled_state_percent": {"Eu 4f": 98, "Br 4p": 1, "O 2p": 1}, "shares_of_the_lowest_empty_state_percent": {"Ni 3d": 69, "Eu 4f": 14, "Br 4p": 5, "Sr 4d": 2, "Eu 5d": 2, "the rest": 7}}, "ground_state": {"method": "r²SCAN+U", "program": "our DFT code", "energy_above_hull_meV_per_atom": 133, "magnetic_order": "antiferromagnetic"}, "notes_on_the_results": {"notes": ["The remaining notes are on the crystal's structure and ground state.", "The lowest calculated mixture of competing phases rests on the fitted energy of Ni, with which that metal's compounds are usually off by 0.1 eV for each of its atoms, and seldom by over 0.3. Alloys and other metal-rich compounds of Ni are left out in r²SCAN+U, and one of them might lower the mixture.", "The electrons with a U may settle in several states, and this is the lowest that a search found in this cell."]}, "run_times": {"this_property": ["Our DFT code, r²SCAN+U single point with density of states, 2 runs (14 atoms, 180 k-points, 10×10×10 k-mesh for the density of states, spin-polarised): 5.2 to 5.9 min each on 16 vCPUs (Intel Xeon).", "Of these, the runs added for the analysis of the shells (methods run: r²SCAN+U) used 83 vCPU-minutes.", "Of these, the runs added for the analysis of the band edges (methods run: r²SCAN+U) used 94 vCPU-minutes.", "A calculation may also rest on runs that weren't added for it."]}}